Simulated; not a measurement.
{"step": "C2H6* → 2 CH3*", "face": "IrSi(011)", "about": "Part of a network of reactions for the thermal atomic layer deposition of IrSi on itself. The slab was cut from the crystal at rev-vdW-DF2's lattice (a = 5.556, b = 3.295, c = 6.265 Å), and is 7.4 Å thick, with its lowest 50% of atoms held and Si outermost. In rev-vdW-DF2 it had the lowest surface energy, by only 1 to 3%, of 38 endings of 9 low-index faces that aren't polar, each in its smallest cell, at chemical potentials midway between those of the film's equilibria with its two neighbouring solids. In rev-vdW-DF2's tests of this slab with Cl, CO and an adatom, a finer k-mesh than the energies' moved an energy of adsorption by up to 0.03 eV (1.6%), and more held layers by 0.07 eV (4.1%), where the percentages are of those energies' mean size.", "method": "Plane-wave PAW DFT in our DFT code. rev-vdW-DF2 made the structures and vibrations, from starts that learned potentials proposed, and r²SCAN+rVV10, optB88-vdW and RPBE are single points on those structures. optB88-vdW is close kin to rev-vdW-DF2, so their agreement shows little, and RPBE has no dispersion, so it binds large fragments too weakly. A star marks what is adsorbed. Each fragment is alone in its cell on a clean face, where a film that grows is crowded and rough. Energies are electronic, with no zero-point energy unless they say so. The slab is Ir48Si48, with its lowest 48 atoms held, in a cell of 1.57 nm² by 25 Å, with a dipole correction. Its k-mesh is 2×2 shifted for structures and 2×2 shifted for energies, which are extrapolated from a Gaussian smearing of 0.2 eV. Each energy had a search for lower electronic states. rev-vdW-DF2's also tested for a magnet, and the other methods have spin only where it found one. Wavenumbers are with the slab held still, so by the reduced mass the stretch of a bond to one of its atoms is too low, by up to about half where that atom is much the lighter. Reactants and products are each at their lowest found, and apart, from runs that aren't among those timed here. Free molecules and solids were relaxed in rev-vdW-DF2 too, in cells and meshes of their own, and each method has one cutoff for them and the slab. Atoms count as bonded within 1.22 times the sum of their covalent radii plus 0.1 Å, and hollows of different stacking aren't told apart.", "search": "The learned potential PET-MAD began 18 scans and 40 guesses with the bonds half made, and refined the lowest, which it also tried at 24 other places. Another learned potential climbed from 32 copies of the lowest tops. DFT tried 4 of the lowest paths, and a lower one may exist. Moves between sites and conformers are taken to be faster than the step. One calculator jumped between all these structures, which is the likely cause of any warning on its trajectory's energy.", "known_errors": ["Against 15 barriers of small molecules on Ru, Rh, Ir and NiAl, derived from measurements (three are those of functionals that match molecular beams, one of them RPBE), the mean absolute error was 0.41 eV (46% of the mean size) in rev-vdW-DF2, 0.50 (55%) in r²SCAN+rVV10, 0.35 (39%) in optB88-vdW and 0.16 (18%) in RPBE. On average rev-vdW-DF2 put the 7 from the gas 0.56 eV (77%) too low, the 5 splittings on the surface 0.29 eV (31%) too low and the 3 recombinations 0.28 eV (22%) too high. In rev-vdW-DF2, 29 differences between them of over 0.2 eV (0.87 on average) were 58% off, and 86% had the right sign. So rev-vdW-DF2 missed our pass mark (0.2 eV and 25%, with differences under 50% off and 85% right in sign). RPBE met it. Trends between faces are barely tested. No measured case had a halogen, a precursor or a large ligand, or was on Mo or a silicide.", "A random 162 steps were searched again on PET-MAD alone, about three times as hard and from another seed. In rev-vdW-DF2 its top was over 0.1 eV lower (about 14% of a typical barrier) in 24, and that much higher in 11. Only 10 of the lower ones were converged saddles that lead to the products, and those were at most 0.5 eV lower.", "As a test of the program alone, VASP made r²SCAN+rVV10 single points on the same structures for 1099 steps of smaller fragments without spin. Its barriers differed from our DFT code's by a mean 0.004 eV (0.6% of their mean size), and by at most 0.03."], "outcome": "The top is a saddle that was converged on DFT's forces, with a negative curvature along its mode. DFT relaxations from its two sides gave the structures before and after it. Those could stop at 0.05 eV/Å, so either may be a shelf and no true minimum.", "top_above_the_reactants_eV": {"rev-vdW-DF2": 2.16, "r²SCAN+rVV10": 2.08, "optB88-vdW": 2.19, "RPBE": 2.11, "range": "0.11 eV, 5% of their mean size (0.11 eV without RPBE)"}, "top_above_the_free_molecule_eV": {"rev-vdW-DF2": 1.91, "r²SCAN+rVV10": 1.78, "optB88-vdW": 1.88, "RPBE": 2.26, "range": "0.48 eV, 25% of their mean size (0.13 eV without RPBE)", "signs": "agree"}, "reaction_energy_eV": {"rev-vdW-DF2": -0.95, "r²SCAN+rVV10": -1.23, "optB88-vdW": -0.89, "RPBE": -0.84, "range": "0.39 eV, 40% of their mean size (0.34 eV without RPBE)", "signs": "agree"}, "rates": {"about": "By transition-state theory, at kT/h over the highest in free energy of the top and the two sides, with no tunnelling, diffusion or count of equivalent paths. Where two fragments meet, a constant is per site, and is to be multiplied by both coverages. The adsorbate's atoms vibrate harmonically on a rigid slab, with imaginary modes and those under 50 cm⁻¹ raised to that, which understates the entropy of what is loosely bound.", "°C": [200, 300, 400], "forward": {"rev-vdW-DF2_zero_point_change_to_the_top_eV": -0.13, "rev-vdW-DF2_prefactor_over_the_top_at_300_°C_per_s": "2.4e+12", "log10_rate_constant_per_s": {"rev-vdW-DF2": [-9.4, -5.5, -2.7], "r²SCAN+rVV10": [-8.6, -4.8, -2.2], "optB88-vdW": [-9.7, -5.8, -3.0], "RPBE": [-8.8, -5.0, -2.3], "range": [1.1, 1.0, 0.8], "range_without_RPBE": [1.1, 1.0, 0.8]}}, "backward": {"rev-vdW-DF2_zero_point_change_to_the_top_eV": -0.06, "rev-vdW-DF2_prefactor_over_the_top_at_300_°C_per_s": "4.3e+13", "log10_rate_constant_per_s": {"rev-vdW-DF2": [-19.0, -13.2, -9.2], "r²SCAN+rVV10": [-21.2, -15.0, -10.7], "optB88-vdW": [-18.8, -13.0, -9.0], "RPBE": [-17.2, -11.8, -7.9], "range": [4.0, 3.2, 2.8], "range_without_RPBE": [2.4, 2.0, 1.7]}}, "from_the_gas": {"about": "Of an ideal gas that is trapped at every collision, and then either leaves or takes this step, on 15 sites a nm².", "collisions_per_site_and_s_at_10_Pa": [15000.0, 13000.0, 12000.0], "log10_chance_per_collision": {"rev-vdW-DF2": [-20.9, -17.3, -14.8], "r²SCAN+rVV10": [-19.6, -16.3, -13.9], "optB88-vdW": [-20.7, -17.1, -14.6], "RPBE": [-24.7, -20.4, -17.4], "range": [5.1, 4.1, 3.5], "range_without_RPBE": [1.3, 1.0, 0.9]}}}, "in_rev-vdW-DF2": {"apart": {"C2H6*": "no bond to the slab", "CH3*": "C to 1 Si"}, "along_the_path": {"before": {"eV_against_the_top_on_the_structures_mesh": -2.03, "parting_C1–C5_Å": 1.53, "bonded": "no bond to the slab"}, "top": {"eV_against_the_top_on_the_structures_mesh": 0.0, "parting_C1–C5_Å": 2.27, "bonded": "C to 1 Si"}, "after": {"eV_against_the_top_on_the_structures_mesh": -0.43, "parting_C1–C5_Å": 3.63, "bonded": "C to 1 Si"}}, "at_the_top": {"bonds_to_the_slab_Å": {"C5–Si(s)": [2.04]}, "own_bonds_Å": {"C1–H2": 1.09, "C1–H3": 1.09, "C1–H4": 1.09, "C5–H6": 1.09, "C5–H7": 1.09, "C5–H8": 1.09}, "bader_charge_e": -0.23, "bader_charges_e": {"C1": -0.05, "H2": 0.05, "H3": 0.05, "H4": 0.05, "C5": -0.53, "H6": 0.07, "H7": 0.06, "H8": 0.06}, "work_function_eV": {"clean": 4.95, "with_it": 4.36}, "moment_of_the_cell_μB": 0.44, "largest_move_of_a_slab_atom_Å": 0.16, "wavenumbers_cm-1": "672i 41 57 73 159 170 182 233 578 580 861 886 892 925 1341 1353 1381 1382 2965 3024 3117 3130 3191 3191", "structure_Å": "C1 0.00 0.00 4.41; H2 -0.87 0.55 4.76; H3 0.97 0.49 4.50; H4 -0.02 -1.09 4.48; C5 -0.31 0.23 2.18; H6 0.62 -0.34 2.18; H7 -1.23 -0.29 2.45; H8 -0.24 1.29 2.44; Si(s) -0.58 0.36 0.16"}}, "notes": ["In RPBE the reactant lies above the free molecule at this structure, so that method's rates here mean little.", "No barrier was sought between the gas and its adsorbed state."], "run_times": ["a search for a fragment's poses with the learned potential PET-MAD (104 atoms): 160 s on 16 vCPUs (AMD EPYC).", "a search for a step's saddles with the learned potential PET-MAD (104 atoms): 1,564 s on 16 vCPUs (AMD EPYC).", "rev-vdW-DF2 search for a saddle and its ends in our DFT code, with the learned potential PET-MAD choosing the steps, 3 runs (104 atoms): 1,230 to 1,485 s each on 16 vCPUs (AMD EPYC, Intel Xeon).", "rev-vdW-DF2 relaxation of a slab in our DFT code (96 atoms): 55 s on 16 vCPUs (AMD EPYC).", "rev-vdW-DF2 single point on a slab in our DFT code, with a search for lower electronic states, 4 runs (96 to 104 atoms): 29 to 1,472 s each on 16 vCPUs (AMD EPYC, Intel Xeon).", "r²SCAN+rVV10 single point on a slab in our DFT code, with a search for lower electronic states, 3 runs (96 to 104 atoms): 116 to 304 s each on 16 vCPUs (AMD EPYC).", "optB88-vdW single point on a slab in our DFT code, with a search for lower electronic states, 3 runs (96 to 104 atoms): 31 to 258 s each on 16 vCPUs (AMD EPYC).", "RPBE single point on a slab in our DFT code, with a search for lower electronic states, 3 runs (96 to 104 atoms): 21 to 194 s each on 16 vCPUs (AMD EPYC).", "searches for saddles and their ends with a learned potential, and not DFT (104 atoms): 13 s on one shared H100.", "rev-vdW-DF2 force constants of an adsorbate by finite differences in our DFT code, 4 runs (104 atoms): 475 to 2,495 s each on 16 vCPUs (AMD EPYC, Intel Xeon)."]}